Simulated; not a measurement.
{"formula": "C8H16CuN8Pt", "space_group": "P-1", "property": "relaxed structure and formation energy", "method": {"name": "r²SCAN+rVV10", "program": "dft", "known_error": "On molecular and organic crystals with hydrogen in our tests, none with a Hubbard U, it put 14 formation energies 0.1 eV per atom below their measured enthalpies, and made volumes 5% too small, on average. Its competing phases and elements may have used one too. Put on one zero, their energies agreed within 0.13 meV per atom in nine of ten, but about one magnetic run in fifty ended in another state."}, "notes": ["The values with spin–orbit coupling rest on a further run, with no atom moved and the spins started along c. All the others leave it out.", "The hull is built from a list of measured and predicted phases of these elements, in the same method. Most of those were relaxed by a learned potential and then loosely by DFT, which in a few left the potential's cell as it was.", "In our tests the cohesive energies of 22 transition metals missed by 0.4 eV per atom on average, and a compound carries its elements' errors in proportion.", "The formation energy leaves out zero-point energy, which matters with so much hydrogen, and in our tests those of compounds rich in N–H bonds lay 0.06 to 0.19 eV per atom below their measured enthalpies.", "An organic compound can lie far above the hull and still keep, since its bonds change only over high barriers.", "The groups are judged by their atoms' distances, and leave out bonds to metals.", "A label such as C1 counts that element's sites, in the structure's order.", "Our list of phases has no other structure of this formula, so none was compared.", "Without a U, the gap in r²SCAN+rVV10 of a compound with moments on an open d shell can be several times too narrow.", "r²SCAN+rVV10 can choose the wrong magnetic order, or give one to a crystal that really has none."], "caution": "Some of these results are doubtful; see the notes after them.", "structure": {"cell": {"a": 6.407, "b": 6.986, "c": 8.009, "alpha": 106.79, "beta": 91.11, "gamma": 106.89}, "sites": [["Cu", "1a", 0, 0, 0], ["Pt", "1h", 0.5, 0.5, 0.5], ["C", "2i", 0.2219, 0.0623, 0.7051], ["C", "2i", 0.2942, 0.2728, 0.8469], ["C", "2i", 0.2699, 0.5836, 0.397], ["C", "2i", 0.3996, 0.2291, 0.3097], ["N", "2i", 0.1125, 0.2801, 0.9563], ["N", "2i", 0.1329, 0.6219, 0.3274], ["N", "2i", 0.1572, 0.8977, 0.7924], ["N", "2i", 0.3399, 0.0749, 0.1917], ["H", "2i", 0.0108, 0.7022, 0.1151], ["H", "2i", 0.0709, 0.7567, 0.705], ["H", "2i", 0.0774, 0.052, 0.6246], ["H", "2i", 0.1581, 0.4028, 0.0695], ["H", "2i", 0.2959, 0.8793, 0.8409], ["H", "2i", 0.3339, 0.4006, 0.7882], ["H", "2i", 0.3511, 0.0418, 0.6211], ["H", "2i", 0.4393, 0.2862, 0.9291]], "relaxed_in": "r²SCAN+rVV10", "before_relaxation": {"source": "a measured one from the Crystallography Open Database", "space_group": "P-1", "cell": {"a": 6.56, "b": 7.35, "c": 8.068, "alpha": 107.27, "beta": 90.92, "gamma": 106.54}, "sites": [["Cu", "1a", 0, 0, 0], ["Pt", "1h", 0.5, 0.5, 0.5], ["C", "2i", 0.2124, 0.0609, 0.7052], ["C", "2i", 0.2697, 0.2641, 0.8419], ["C", "2i", 0.2798, 0.5815, 0.3912], ["C", "2i", 0.4059, 0.2395, 0.3107], ["N", "2i", 0.0907, 0.2633, 0.9513], ["N", "2i", 0.1528, 0.6181, 0.3194], ["N", "2i", 0.1581, 0.9079, 0.7946], ["N", "2i", 0.3486, 0.0928, 0.1967], ["H", "2i", 0.0196, 0.7212, 0.1049], ["H", "2i", 0.0757, 0.791, 0.7202], ["H", "2i", 0.0913, 0.0437, 0.6253], ["H", "2i", 0.1328, 0.3648, 0.0522], ["H", "2i", 0.2784, 0.8891, 0.8317], ["H", "2i", 0.2889, 0.3678, 0.787], ["H", "2i", 0.3323, 0.0482, 0.6388], ["H", "2i", 0.4016, 0.2889, 0.9127]]}}, "values": {"formation_energy_eV_per_atom": -0.095, "energy_above_hull_meV_per_atom": 154, "cohesive_energy_eV_per_atom": 4.44, "band_gap_eV": 1.78, "gap_is_direct": false, "least_direct_gap_eV": 2.25, "density_g_per_cm3": 2.46, "volume_Å3_per_atom": 9.6, "magnetic_order": "ferromagnetic", "kind_of_order_is_decided_in_this_method": false, "net_moment_μB_per_formula_unit": 1.0, "formation_energy_with_spin_orbit_eV_per_atom": -0.094, "band_gap_with_spin_orbit_eV": 1.77, "covalent_groups_of_non_metals_per_formula_unit": {"C2H8N2": 2, "CN": 4}, "dimensions_of_bonding": 1, "is_polar": false, "nearest_neighbours_Å": {"N–H": 1.02, "C–H": 1.09, "C–N": 1.16, "Pt–C": 1.98, "Cu–N": 2.01}, "neighbours": {"Cu": "6 N (2 at 2.01, 2 at 2.02 and 2 at 2.47 Å) [CuN₆ octahedron, uneven bonds, angles 85 to 95°]", "Pt": "4 C at 1.98 Å [PtC₄ square]", "C1 and C2": "2 H at 1.09 to 1.10 Å (109° apart), 1 N at 1.47 to 1.48 Å and 1 C at 1.51 Å (N–C–C 107 to 108°)", "C3 and C4": "1 N at 1.16 to 1.17 Å and 1 Pt at 1.98 Å (N–C–Pt 176 to 177°)", "N1 and N3": "2 H at 1.02 Å (107 to 109° apart), 1 C at 1.47 to 1.48 Å and 1 Cu at 2.01 to 2.02 Å (C–N–Cu 108°)", "N2": "1 C at 1.16 Å", "N4": "1 C at 1.17 Å and 1 Cu at 2.47 Å (C–N–Cu 120°)", "H1 and H4": "1 N at 1.02 Å, facing 1 N at 2.14 to 2.23 Å (N–H···N 152 to 160°)", "H2": "1 N at 1.02 Å, facing 1 N at 2.52 Å (N–H···N 144°)", "H3, H6, H7 and H8": "1 C at 1.09 to 1.10 Å", "H5": "1 N at 1.02 Å, facing 1 N at 2.29 Å (N–H···N 143°)"}, "lowest_mixture_of_other_formulas": [{"formula": "NH3", "space_group": "P2_13", "share_of_atoms": 0.471, "formation_energy_eV_per_atom": -0.365, "structure_is_from": "the Materials Project"}, {"formula": "C3H6N6", "space_group": "P2_1/c", "share_of_atoms": 0.294, "formation_energy_eV_per_atom": -0.23}, {"formula": "C", "share_of_atoms": 0.176}, {"formula": "PtCu", "space_group": "R-3m", "share_of_atoms": 0.059, "formation_energy_eV_per_atom": -0.176, "structure_is_from": "the Materials Project"}], "energy_above_that_mixture_meV_per_atom": 154}, "measured": ["Measured at 298 K: a = 6.560 Å, b = 7.350 Å, c = 8.068 Å, α = 107.27°, β = 90.92° and γ = 106.54° (Akitsu and Einaga, Acta Crystallographica E, 2006; COD 2208690). The relaxed volume is 7.8% smaller. In the measured cell, the relaxed fractional coordinates put every atom but H within 0.16 Å of its measured place, and every H within 0.33 Å. A measured place of H is often rough, above all where it was found with X-rays, which hardly see H and put it too near the atom that it is bonded to.", "Measured: volume 10.41 Å³/atom (298 K, diffraction)."], "notes_on_the_results": {"notes": ["DFT reaches this structure both by itself and after a learned potential has taken the relaxation's first steps. No distortion of lower symmetry was looked for, except any that an order of spins or orbitals brings, so the crystal may be unstable against one.", "Another state ties with parallel spins, which are shown by convention.", "The lowest orders that were compared lie within 1 meV per magnetic atom of each other, so in this method the crystal would order only below about 10 K, if at all, unless other pairs of spins couple more strongly.", "Its volume ends 8% smaller than in the measured structure from which it began. The calculation leaves out thermal and zero-point expansion.", "The strongest bonds, judged by their lengths, form chains, and the shortest contact between those is H–H at 2.04 Å. Between atoms other than H it is N–N at 3.08 Å.", "The formation energy is relative to fcc Cu, fcc Pt, graphite, N₂ molecules and H₂ molecules.", "The magnetic order is undecided, since the lowest states are too close to rank with confidence.", "The gap depends on the order: in r²SCAN+rVV10 and on the same k-points, another state, with opposed spins and no net moment, has a gap that is 0.06 eV wider.", "The band gap runs from the top of the valence bands at the zone-boundary point k = (0.5, −0.5, 0) in the majority spin to the bottom of the conduction bands at the zone-boundary point k = (0, 0, 0.5) in the other. The least direct gap within one spin lies at a point near k = (0.06, 0.06, −0.2). Here k is in the reciprocal axes of the conventional cell."]}, "run_times": {"relaxation_and_ground_state": ["The learned potential PET-MAD, first guess at the structure, which DFT may not use (34 atoms): 18 s on 4 vCPUs (AMD EPYC).", "r²SCAN+rVV10 single point, 17 runs: from 6 s (34 atoms, 36 k-points, light settings) to 20 s (68 atoms, 18 k-points, spin-polarised, light settings) on 16 vCPUs (AMD EPYC), summing to 3.6 min.", "r²SCAN+rVV10 relaxation, 5 runs (spin-polarised): from 21 s (34 atoms, 18 k-points, 9 steps) to 56 s (68 atoms, 72 k-points, 2 steps) on 16 vCPUs (AMD EPYC), summing to 2.8 min.", "r²SCAN+rVV10 single point with band energies, 4 runs (34 atoms, spin-polarised): from 12 s (18 k-points, bands at 19 k-points) to 48 s (144 k-points, bands at 140 k-points) on 16 vCPUs (AMD EPYC), summing to 2.0 min.", "r²SCAN+rVV10+SOC single point with band energies (34 atoms, 18 k-points, bands at 19 k-points): 75 s on 16 vCPUs (AMD EPYC).", "Together these used 2.6 vCPU-hours."]}}